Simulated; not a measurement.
{"formula": "MgSeO3", "space_group": "Pnma", "property": "lattice thermal conductivity", "of": {"temperature_K": 300}, "method": {"name": "the phonons' Boltzmann equation with three-phonon, four-phonon and isotope scattering, and wave-like tunnelling between branches, on forces from r²SCAN", "program": "The DFT code, phono3py 4.13 and FourPhonon 1.3, with our own scripts for the force constants", "known_error": "In our test of r²SCAN near 300 K on 44 crystals that are bonded in three dimensions, it lay typically 13% above single crystals' measured values and 50% above polycrystals', and one in ten was off by a factor of 2."}, "notes": ["The crystal is taken as perfectly ordered, and any mixing of its elements on one kind of site, as in a solid solution, would usually lower the conductivity, and greatly if their masses differ widely.", "The conductivity is a mean over directions, for the perfect lattice as it is at 0 K, whether or not that survives to this temperature.", "The force constants were fitted to the forces in 70 randomly displaced supercells, with Born charges found by perturbation theory with r²SCAN.", "The strongest bonds set the cubic forces' share, which says little of a loosely held atom.", "The carriers' medians are weighted by the heat that each mode carries, and that of the free path needn't be the product of the other two. These medians follow whichever modes still carry the heat, so more scattering can raise them.", "Branches are counted from the lowest at each wavevector.", "The phonons' mesh has 315 wavevectors, and a listed mode's share of the heat is that of all its equivalent wavevectors together. The modes nearest Γ also stand for the longer waves that the mesh misses, so their shares, and those of the lowest frequencies, depend on the mesh.", "Tunnelling between branches is in the conductivity, and is left out of the shares of the heat and of the medians.", "The grains' walls are taken to scatter every phonon. The values by axis within one grain have the bulk crystal's tunnelling.", "An element's sites are numbered in the order in which the structure lists them.", "Wavevectors q are in the reciprocal axes of the conventional cell.", "The remaining notes are on the crystal's structure and ground state.", "A real form can lie above another if it is made at high pressure or temperature. DFT can also misrank two forms, as r²SCAN puts rutile above anatase, and hcp Co above bcc.", "The gap in r²SCAN is typically 20 to 30% too narrow, by our tests."], "caution": "The crystal's structure or ground state is in some doubt; see the notes after the results.", "structure": {"cell": {"a": 5.933, "b": 7.663, "c": 5.004}, "sites": [["Mg", "4a", 0, 0, 0], ["Se", "4c", 0.0224, 0.25, 0.4819], ["O", "4c", 0.0691, 0.25, 0.8208], ["O", "8d", 0.1825, 0.0787, 0.3619]], "relaxed_in": "r²SCAN", "starting_structure": "a calculated one from the Materials Project"}, "values": {"conductivity_W_per_m_K": 6.2, "conductivity_by_axis_W_per_m_K": {"a": 6.3, "b": 6.2, "c": 6.0}, "isotopically_pure_conductivity_W_per_m_K": 6.3, "conductivity_in_100_nm_grains_W_per_m_K": 4.6, "conductivity_by_axis_within_one_100_nm_grain_W_per_m_K": {"a": 4.5, "b": 4.8, "c": 4.6}, "frequency_below_which_heat_is_carried_in_100_nm_grains_cm-1": {"50%": 96, "90%": 248}, "percent_of_heat_by_the_lowest_three_branches_in_100_nm_grains": 64, "lattice_thermal_diffusivity_mm2_per_s": 2.2, "isochoric_heat_capacity_MJ_per_m3_K": 2.75, "heat_carriers": {"median_free_path_nm": 24, "median_speed_km_per_s": 3.3, "median_lifetime_ps": 6.4, "percent_of_heat_capacity_that_carries_half_the_heat": 1.3}, "frequency_below_which_heat_is_carried_cm-1": {"50%": 81, "90%": 229}, "percent_of_heat_by_frequency_cm-1": {"0 to 50": 25, "50 to 100": 39, "100 to 150": 18, "150 to 200": 6, "200 to 250": 6, "250 to 300": 3, "over 300": 5}, "percent_of_heat_by_branch": {"1": 29, "2": 22, "3": 22, "4": 4, "5": 2, "6": 1, "7 to 60": 20}, "modes_that_carry_the_most_heat": [{"branch": 3, "at": "q = (1/7, 0, 0)", "equivalent_wavevectors": 2, "frequency_cm-1": 49, "speed_km_per_s": 6.0, "lifetime_ps": 23, "percent_of_heat": 3.0}, {"branch": 1, "at": "q = (0, 1/5, 0)", "equivalent_wavevectors": 2, "frequency_cm-1": 32, "speed_km_per_s": 3.6, "lifetime_ps": 54, "percent_of_heat": 2.8}, {"branch": 2, "at": "q = (1/7, 0, 0)", "equivalent_wavevectors": 2, "frequency_cm-1": 29, "speed_km_per_s": 3.5, "lifetime_ps": 58, "percent_of_heat": 2.6}, {"branch": 3, "at": "q = (1/7, 1/5, 0)", "equivalent_wavevectors": 4, "frequency_cm-1": 68, "speed_km_per_s": 5.2, "lifetime_ps": 14, "percent_of_heat": 2.5}, {"branch": 3, "at": "q = (1/7, 0, 1/9)", "equivalent_wavevectors": 4, "frequency_cm-1": 67, "speed_km_per_s": 5.8, "lifetime_ps": 11, "percent_of_heat": 2.3}, {"branch": 3, "at": "q = (1/7, 1/5, 1/9)", "equivalent_wavevectors": 8, "frequency_cm-1": 86, "speed_km_per_s": 5.4, "lifetime_ps": 6.4, "percent_of_heat": 2.1}, {"branch": 1, "at": "q = (1/7, 1/5, 1/9)", "equivalent_wavevectors": 8, "frequency_cm-1": 47, "speed_km_per_s": 3.2, "lifetime_ps": 18, "percent_of_heat": 2.0}, {"branch": 3, "at": "q = (0, 0, 1/9)", "equivalent_wavevectors": 2, "frequency_cm-1": 48, "speed_km_per_s": 6.3, "lifetime_ps": 15, "percent_of_heat": 2.0}], "heat_capacity_weighted_anharmonic_linewidth_percent_of_frequency": 1.8, "cubic_forces_at_classical_thermal_displacements_percent_of_harmonic": 14, "four_phonon_percent_of_heat_carrying_phonons_scattering": 4, "tunnelling_percent_of_conductivity": 6}, "ground_state": {"method": "r²SCAN", "program": "dft", "energy_above_hull_meV_per_atom": 37, "magnetic_order": "none"}, "notes_on_the_results": {"notes": ["The conductivity would be 4% higher without four-phonon scattering, and unchanged in the relaxation-time approximation.", "Our own correction for the longest sound waves, which phono3py's mesh samples poorly, gives 13% of the conductivity.", "Tunnelling isn't calculated again for the mean values without four-phonon scattering, with one isotope of each element and in grains, but is held at 0.35 W/(m K).", "By the fitted force constants, the lowest optical mode at Γ is 140 cm⁻¹, moving the atoms mostly along b, with 73% of its kinetic energy on Se, 17% on O (12% on O2) and 10% on Mg; and the lowest mode of the waves that double the cell, at q = (0, 1/2, 0), is 75 cm⁻¹, moving the atoms mostly along a, with 57% of its kinetic energy on Se, 29% on O (20% on O2) and 14% on Mg.", "A separate calculation of its harmonic spectrum, by frozen waves, found no imaginary mode at its own wavevectors.", "The remaining notes are on the crystal's structure and ground state.", "The crystal lies 37 meV per atom above another structure of this formula, one built by analogy with a form of NiSeO₃, in space group C2/c."]}, "run_times": {"this_property": ["Drawing of randomly displaced supercells: 2 s on 4 vCPUs (Intel Xeon).", "r²SCAN single point, 68 runs: from 9 s (60 atoms, 2×2×2 k-mesh) to 27 s (100 atoms, 2×2×2 k-mesh) on 16 vCPUs (AMD EPYC), summing to 19 min.", "r²SCAN single point, 6 runs (60 atoms): from 16 s (4 k-points) to 23 s (6 k-points) on 4 vCPUs (AMD EPYC), summing to 2.0 min.", "r²SCAN DFPT permittivity and Born charges with their ground state (20 atoms, 54 k-points, further k-points of its own for the field's response): 9 s on 16 vCPUs (AMD EPYC).", "phono3py and FourPhonon, phonon Boltzmann transport with three-phonon scattering and randomly sampled four-phonon processes, after a fit of force constants to given forces (20 atoms, 315 three-phonon q-points): 8.2 min on 16 vCPUs (Intel Xeon).", "Together these used 7.3 vCPU-hours."]}}